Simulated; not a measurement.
{"property": "hyperfine couplings of a paramagnetic defect, as ESR and ENDOR would see them", "host": "crystalline InGaZnO₄, with Ga and Zn ordered in rows", "formula": "InGaZnO4", "defect": "F on a site of O next to an interstitial F", "symbol": "F_O–F_i", "charge": 1, "spin_S": "1/2", "lies_on": "site 1 of O's 4 kinds (2 Ga and 2 Zn at a mean 1.99 Å in the crystal)", "method": "Every coupling is calculated by DFT, and not measured, in the plane-wave PAW program VASP 6.6.1 (a patched build), with the tensors as in Szász, Hornos, Marsman and Gali (Phys. Rev. B 88, 075202). Each is under its method's name: the screened hybrid HSE06; DD-PBE0, an unscreened hybrid with a share of 1/ε∞ = 0.247 of exact exchange (with ε∞ from r²SCAN in our DFT code); the meta-GGA r²SCAN; or the GGA PBEsol. With less exact exchange a trapped carrier tends to spread further. The cell has 168 sites, on r²SCAN's lattice from our DFT code, with the Γ point alone, a cutoff of 405 eV and the PAW files F, Ga_d_GW, In_d, O and Zn_GW. The starting structure and the spin came from an earlier search over sites, shapes and spins, in r²SCAN and HSE06 in our DFT code. HSE06 relaxed it at that spin, aiming at forces under 0.05 eV/Å. Each method was then made self-consistent at that one structure and spin, from HSE06's orbitals. The contact term includes VASP's perturbative term for the core's polarisation at F and O, which VASP finds with a GGA's potential in every method. It leaves out the frozen core's polarisation at Ga, In and Zn. The calculation is scalar-relativistic, with no spin–orbit coupling, and so has no g shift and no orbital term. It has no vibrations either. Nuclear spins, moments and abundances are from EasySpin's table, after Stone (IAEA INDC(NDS)-0658 and 0650). For Zn the quadrupole moment is from Stone's later table (INDC(NDS)-0833).", "lab_check": "For nuclei other than transition-metal guests' own, the method passed its check against 73 measured couplings of 45 centres: HSE06's median error in a coupling's size was 7%, with 65 within 30%. DD-PBE0's was 7%, r²SCAN's 10% and PBEsol's 19%. HSE06's median error in 16 measured quadrupole couplings' sizes was 8%, and 58 of 71 centres had the point group of their source's model. Signs weren't checked, and many of the measured values were read from abstracts or from others' tables. Another 8 measured centres have no finished calculation.", "known_error": "In tests in HSE06 on a few centres, the largest coupling of the atom with the most spin changed by up to 7% in a cell twice as large (5 centres, in SiC, AlN, Si₃N₄ and HfO₂), by up to 3% with a higher cutoff and finer grids (9 centres), and by under 1% when relaxed further (10). In the first two of those tests, weaker couplings changed by up to 11% and 6%. All of those were at the Γ point. For five more centres in smaller cells of InGaZnO₄, In₂O₃ and ZnO, three of them at a mean-value point, the higher cutoff and finer grids changed none by over 4%. In narrower gaps the spin reaches further, and the errors are larger: for Se⁺ in Si, in PBEsol, 512 sites on a mesh changed the nearest Si's coupling by about 20%, and a weaker one by over a factor of two. Each PAW file was tested on a few small radicals or free ions, against all-electron X2C in PySCF in the same functional, with the coupling's operator by our own code. Each isotope below has VASP's error in a for the worst test with s-like spin, and for the worst with pure p or d spin, whose a comes from polarisation alone, where there was such a test. Those errors are percentages of the all-electron HSE06 value, and a positive one lies on the side away from zero. With p or d spin, much of r²SCAN's and PBEsol's difference from HSE06 in a is this error in the core's treatment, so b and the atoms' spins compare the functionals more fairly. The field gradients weren't tested in that way. Quadrupole couplings of B, Zn, Ga, Ge and In may be somewhat off. Searching 61 defects again, with three times the random moves, found a lower state at 7 of their 183 stable charges (4%).", "definitions": "Couplings are for H = S·A·I, with the state's whole spin S, and include the sign of the isotope's magnetic moment. The isotropic part a is the contact term. The axial part b is half of the dipolar principal value of largest size, so an axial tensor has a + 2b along its axis and a − b across it. At g = 2, 28.0 MHz splits a line by 1 mT. Vzz is the electric field gradient's principal value of largest size, and η is |Vxx − Vyy|/|Vzz|. In the methods other than HSE06, b and Vzz are from the principal values whose axes lie nearest to HSE06's. An atom's spin is the net spin, in electrons, of all the space that is nearer to it than to any other atom, so a vacancy's is shared among its neighbours. The parts by angular momentum are those within its PAW sphere, which misses much of a diffuse orbital and can take in some of a neighbour's. Places are in Å from the defect's middle. They and the axes are in the Cartesian frame of the primitive cell below. A small v is a vacancy.", "structure_in_HSE06": {"in_words": "One F lies between the sites, with 1 Ga at 1.91 Å, 2 Zn at 1.95 to 2.07 Å, 1 F at 2.27 Å and 2 O at 2.33 Å. One F lies 0.39 Å from a 4-fold site of O, with 1 Ga at 1.83 Å, 2 Zn at 2.22 to 2.34 Å and 1 F at 2.27 Å. Those two atoms are 2.27 Å apart.", "atoms_as_element_x_y_z_spin": ["F 0.94 0.64 -0.03 0.02", "F -0.94 -0.64 0.03 0.00", "Ga -2.54 -1.53 0.10 0.00", "Ga 2.71 1.33 0.03 0.00", "Zn -0.70 1.69 0.11 0.01", "Zn 1.14 -1.42 0.12 0.00", "O 2.93 -0.56 -0.17 0.00", "O 0.92 2.93 -0.43 0.49", "O -2.29 -1.37 -2.04 0.00", "Ga -0.74 -0.49 -2.56 0.00", "O -2.43 -1.46 2.01 0.00", "O 2.62 1.50 1.95 0.00", "O 2.66 1.45 -2.02 0.00", "O -0.66 1.52 2.07 0.01", "O -0.81 1.33 -2.11 0.00", "O 0.83 -1.41 -2.10 0.00", "O 1.00 -1.39 2.10 0.00", "Zn 0.94 2.33 -2.47 0.00", "In -0.69 -0.44 3.05 0.00", "O 1.01 4.33 -2.24 0.45"]}, "spin_on_all_atoms_by_element": {"HSE06": {"F": 0.02, "Ga": -0.01, "In": 0.0, "O": 0.99, "Zn": 0.01}, "DD-PBE0": {"F": 0.02, "Ga": -0.01, "In": 0.0, "O": 0.99, "Zn": 0.01}, "r²SCAN": {"F": 0.02, "Ga": -0.01, "In": 0.0, "O": 0.96, "Zn": 0.03}, "PBEsol": {"F": 0.02, "Ga": -0.01, "In": 0.0, "O": 0.94, "Zn": 0.05}}, "isotopes": {"¹⁹F": {"I": "1/2", "γ/2π_MHz/T": 40.078, "natural_abundance_percent": 100.0, "tests_on_radicals": {"with s-like spin": {"all_electron_a_in_HSE06_MHz": 999, "VASP's_error_percent": {"HSE06": -1, "r²SCAN": 7, "PBEsol": 0}}, "with pure p spin": {"all_electron_a_in_HSE06_MHz": 153, "VASP's_error_percent": {"HSE06": 32, "r²SCAN": 205, "PBEsol": 59}}, "VASP's_error_in_b_in_HSE06_percent": 1}}, "¹⁷O": {"I": "5/2", "γ/2π_MHz/T": -5.774, "Q_barn": -0.0256, "natural_abundance_percent": 0.038, "tests_on_radicals": {"with s-like spin": {"all_electron_a_in_HSE06_MHz": -275, "VASP's_error_percent": {"HSE06": 3, "r²SCAN": 15, "PBEsol": 6}}, "with pure p spin": {"all_electron_a_in_HSE06_MHz": -58.8, "VASP's_error_percent": {"HSE06": 5, "r²SCAN": 69, "PBEsol": 19}}, "VASP's_error_in_b_in_HSE06_percent": 2}}, "⁶⁹Ga": {"I": "3/2", "γ/2π_MHz/T": 10.248, "Q_barn": 0.171, "natural_abundance_percent": 60.108, "tests_on_radicals": {"with s-like spin": {"all_electron_a_in_HSE06_MHz": 1783, "VASP's_error_percent": {"HSE06": -1, "r²SCAN": -3, "PBEsol": 0}}, "with pure p spin": {"all_electron_a_in_HSE06_MHz": -310, "VASP's_error_percent": {"HSE06": 22, "r²SCAN": 31, "PBEsol": 5}}, "VASP's_error_in_b_in_HSE06_percent": -2}}, "⁶⁷Zn": {"I": "5/2", "γ/2π_MHz/T": 2.669, "Q_barn": 0.122, "natural_abundance_percent": 4.1, "tests_on_radicals": {"with s-like spin": {"all_electron_a_in_HSE06_MHz": 577, "VASP's_error_percent": {"HSE06": -2, "r²SCAN": -1, "PBEsol": 0}}, "VASP's_error_in_b_in_HSE06_percent": 3}}, "¹¹⁵In": {"I": "9/2", "γ/2π_MHz/T": 9.386, "Q_barn": 0.77, "natural_abundance_percent": 95.71, "tests_on_radicals": {"with s-like spin": {"all_electron_a_in_HSE06_MHz": 3007, "VASP's_error_percent": {"HSE06": -3, "r²SCAN": 0, "PBEsol": 1}}, "with pure p spin": {"all_electron_a_in_HSE06_MHz": -489, "VASP's_error_percent": {"HSE06": -3, "r²SCAN": 2, "PBEsol": -2}}, "VASP's_error_in_b_in_HSE06_percent": 0}}}, "about_the_shells": "No symmetry was imposed on the runs. The approximate point group has those of the crystal's operations that keep the nearby atoms within 0.07 Å (0.2 Å in a flexible network, if its bonds match), and the main spins and their couplings within 15%, in HSE06 or on a mesh if one was run. Spins and tensors are averaged over it, since the supercell and its k-point often have less symmetry than the defect. Where they split like nuclei by more than that, the group found is too low. A shell is the nuclei of one element that lie about as far from the defect's middle and whose principal values match within about 5% of the largest, by symmetry or by chance. Its values are their mean, and its place, neighbours and axis are those of one of them. Only the defect's own atoms, those with the most spin and the most strongly coupled are given, and none that lies nearly as close to the defect's image in the next cell. The values are for one frozen structure, whose spin can be gathered on fewer atoms than ESR finds. A real centre that hops or tunnels between like distortions shows their average, and one on another of the host's sites may differ.", "approximate_point_group": "C1", "shells": [{"nucleus": "¹⁹F", "count": 1, "role": "the defect's own", "place_Å": "0.94 0.64 -0.03", "from_the_nearest_atom_with_the_most_spin_Å": 2.33, "neighbours": "1 Ga at 1.91 Å and 2 Zn at 1.95 to 2.07 Å", "spin_on_each_atom": {"HSE06": 0.016, "DD-PBE0": 0.016, "r²SCAN": 0.019, "PBEsol": 0.02}, "spin_in_its_sphere_in_HSE06": {"p": 0.016}, "isotropic_a_MHz": {"HSE06": 25.0, "DD-PBE0": 25.2, "r²SCAN": 20.6, "PBEsol": 3.1}, "core's_part_of_a_in_HSE06_MHz": -24.5, "axial_b_MHz": {"HSE06": 38.0, "DD-PBE0": 37.9, "r²SCAN": 42.7, "PBEsol": 43.5}, "principal_values_in_HSE06_MHz": [101, -13.5, -12.6], "axis_of_b_in_HSE06": "-0.06 1.00 0.04"}, {"nucleus": "¹⁹F", "count": 1, "role": "the defect's own", "place_Å": "-0.94 -0.64 0.03", "from_the_nearest_atom_with_the_most_spin_Å": 4.05, "neighbours": "1 Ga at 1.83 Å", "spin_on_each_atom": {"HSE06": 0.001, "DD-PBE0": 0.001, "r²SCAN": 0.001, "PBEsol": 0.001}, "spin_in_its_sphere_in_HSE06": {"p": 0.001}, "isotropic_a_MHz": {"HSE06": -1.77, "DD-PBE0": -1.9, "r²SCAN": -1.01, "PBEsol": -1.72}, "core's_part_of_a_in_HSE06_MHz": -0.87, "axial_b_MHz": {"HSE06": 1.2, "DD-PBE0": 1.19, "r²SCAN": 1.73, "PBEsol": 2.3}, "principal_values_in_HSE06_MHz": [-3.87, -2.06, 0.64], "axis_of_b_in_HSE06": "0.97 0.04 -0.24"}, {"nucleus": "¹⁷O", "count": 1, "place_Å": "1.01 4.33 -2.24", "from_the_nearest_atom_with_the_most_spin_Å": 2.29, "neighbours": "1 Ga at 1.90 Å and 2 Zn at 2.00 to 2.02 Å", "spin_on_each_atom": {"HSE06": 0.455, "DD-PBE0": 0.455, "r²SCAN": 0.419, "PBEsol": 0.381}, "spin_in_its_sphere_in_HSE06": {"s": 0.012, "p": 0.393}, "isotropic_a_MHz": {"HSE06": -70.5, "DD-PBE0": -69.8, "r²SCAN": -84.2, "PBEsol": -43.9}, "core's_part_of_a_in_HSE06_MHz": 64.0, "axial_b_MHz": {"HSE06": -74.3, "DD-PBE0": -74.3, "r²SCAN": -68.2, "PBEsol": -60.0}, "principal_values_in_HSE06_MHz": [-219, 4.05, 3.51], "axis_of_b_in_HSE06": "0.02 -0.52 0.85", "quadrupole_coupling_eQVzz/h_MHz": {"HSE06": -6.34, "DD-PBE0": -6.34, "r²SCAN": -5.59, "PBEsol": -4.8}, "η_in_HSE06": 0.55}, {"nucleus": "¹⁷O", "count": 1, "role": "the one with the most spin in HSE06", "place_Å": "0.92 2.93 -0.43", "neighbours": "1 Ga at 1.81 Å and 2 Zn at 2.11 to 2.13 Å", "spin_on_each_atom": {"HSE06": 0.487, "DD-PBE0": 0.488, "r²SCAN": 0.451, "PBEsol": 0.406}, "spin_in_its_sphere_in_HSE06": {"s": 0.01, "p": 0.421}, "isotropic_a_MHz": {"HSE06": -49.8, "DD-PBE0": -48.7, "r²SCAN": -72.5, "PBEsol": -31.8}, "core's_part_of_a_in_HSE06_MHz": 68.8, "axial_b_MHz": {"HSE06": -79.3, "DD-PBE0": -79.4, "r²SCAN": -73.3, "PBEsol": -64.0}, "principal_values_in_HSE06_MHz": [-208, 29.9, 29.0], "axis_of_b_in_HSE06": "-0.02 -0.57 0.82", "quadrupole_coupling_eQVzz/h_MHz": {"HSE06": -7.01, "DD-PBE0": -7.03, "r²SCAN": -6.05, "PBEsol": -4.97}, "η_in_HSE06": 0.43}, {"nucleus": "⁶⁹Ga", "count": 1, "place_Å": "0.97 4.61 0.26", "from_the_nearest_atom_with_the_most_spin_Å": 1.81, "neighbours": "4 O at 1.81 to 1.86 Å", "spin_on_each_atom": {"HSE06": -0.009, "DD-PBE0": -0.009, "r²SCAN": -0.008, "PBEsol": -0.005}, "spin_in_its_sphere_in_HSE06": {"s": -0.004, "p": -0.008}, "isotropic_a_MHz": {"HSE06": -63.5, "DD-PBE0": -63.2, "r²SCAN": -59.3, "PBEsol": -48.4}, "axial_b_MHz": {"HSE06": -0.93, "DD-PBE0": -0.92, "r²SCAN": -0.59, "PBEsol": 0.39}, "principal_values_in_HSE06_MHz": [-65.4, -62.7, -62.4], "axis_of_b_in_HSE06": "0.18 0.41 0.89", "quadrupole_coupling_eQVzz/h_MHz": {"HSE06": 8.66, "DD-PBE0": 8.67, "r²SCAN": 8.84, "PBEsol": 9.05}, "η_in_HSE06": 0.82}, {"nucleus": "⁶⁹Ga", "count": 1, "place_Å": "2.64 5.30 -2.35", "from_the_nearest_atom_with_the_most_spin_Å": 3.5, "neighbours": "5 O at 1.89 to 2.09 Å", "spin_on_each_atom": {"HSE06": -0.002, "DD-PBE0": -0.002, "r²SCAN": -0.002, "PBEsol": 0.0}, "spin_in_its_sphere_in_HSE06": {"s": -0.003, "p": -0.003, "d": 0.003}, "isotropic_a_MHz": {"HSE06": -55.8, "DD-PBE0": -55.2, "r²SCAN": -58.3, "PBEsol": -44.5}, "axial_b_MHz": {"HSE06": 1.75, "DD-PBE0": 1.77, "r²SCAN": 1.58, "PBEsol": 1.78}, "principal_values_in_HSE06_MHz": [-58.2, -57.0, -52.3], "axis_of_b_in_HSE06": "0.99 0.13 0.10", "quadrupole_coupling_eQVzz/h_MHz": {"HSE06": 7.49, "DD-PBE0": 7.54, "r²SCAN": 6.57, "PBEsol": 6.23}, "η_in_HSE06": 0.98}, {"nucleus": "⁶⁷Zn", "count": 1, "place_Å": "0.94 2.33 -2.47", "from_the_nearest_atom_with_the_most_spin_Å": 2.13, "neighbours": "5 O at 1.96 to 2.13 Å", "spin_on_each_atom": {"HSE06": -0.003, "DD-PBE0": -0.002, "r²SCAN": 0.007, "PBEsol": 0.015}, "spin_in_its_sphere_in_HSE06": {"s": -0.006, "p": -0.006, "d": 0.01}, "isotropic_a_MHz": {"HSE06": -24.6, "DD-PBE0": -24.5, "r²SCAN": -21.8, "PBEsol": -16.0}, "axial_b_MHz": {"HSE06": 1.1, "DD-PBE0": 1.1, "r²SCAN": 1.79, "PBEsol": 2.27}, "principal_values_in_HSE06_MHz": [-26.4, -24.9, -22.4], "axis_of_b_in_HSE06": "-0.07 -0.37 0.93", "quadrupole_coupling_eQVzz/h_MHz": {"HSE06": -9.99, "DD-PBE0": -10.0, "r²SCAN": -8.9, "PBEsol": -8.37}, "η_in_HSE06": 0.51}, {"nucleus": "¹¹⁵In", "count": 1, "place_Å": "0.95 4.30 -5.39", "from_the_nearest_atom_with_the_most_spin_Å": 5.15, "neighbours": "6 O at 2.16 to 2.23 Å", "spin_on_each_atom": {"HSE06": -0.001, "DD-PBE0": -0.001, "r²SCAN": -0.001, "PBEsol": -0.001}, "spin_in_its_sphere_in_HSE06": {"p": -0.001}, "isotropic_a_MHz": {"HSE06": -8.83, "DD-PBE0": -8.68, "r²SCAN": -9.78, "PBEsol": -9.9}, "axial_b_MHz": {"HSE06": -0.19, "DD-PBE0": -0.19, "r²SCAN": -0.18, "PBEsol": -0.15}, "principal_values_in_HSE06_MHz": [-9.22, -8.82, -8.45], "quadrupole_coupling_eQVzz/h_MHz": {"HSE06": 188, "DD-PBE0": 188, "r²SCAN": 179, "PBEsol": 182}, "η_in_HSE06": 0.52}], "agreement_between_methods": {"about": "Each is against HSE06. The overlap is 1 − Σ|s − s′|/Σ(|s| + |s′|) over all atoms, and is 1 where their spins are the same. The counts and the mean are over the shells above that have a principal value of 5 MHz or more in HSE06, and the mean is of the changes' sizes, in the principal value whose axis lies nearest to that of HSE06's largest. DD-PBE0 has nearly HSE06's share of exact exchange in this host, so their agreement is little test.", "DD-PBE0": {"overlap_of_the_atoms'_spins": 1.0, "shells_with_the_same_sign_of_a": "7 of 7", "same_strongest_shell": true, "mean_change_in_the_largest_principal_value_percent": 1}, "r²SCAN": {"overlap_of_the_atoms'_spins": 0.93, "shells_with_the_same_sign_of_a": "7 of 7", "same_strongest_shell": true, "mean_change_in_the_largest_principal_value_percent": 5}, "PBEsol": {"overlap_of_the_atoms'_spins": 0.85, "shells_with_the_same_sign_of_a": "7 of 7", "same_strongest_shell": true, "mean_change_in_the_largest_principal_value_percent": 20}}, "host_crystal": {"space_group": "P2/m", "primitive_cell_Å": ["6.6346 0.0248 0.0275", "-1.6479 2.8543 0.0000", "1.6985 0.9806 8.6074"], "supercell_matrix": [[-2, -3, 1], [0, 3, -1], [-1, -3, -1]], "nearest_image_Å": 13.2}, "run_times": ["a rough start in PBEsol or PBEsol+U, an HSE06 relaxation, and the couplings in HSE06 and then in the three other methods, in VASP (169 atoms): 7,370 s on 32 vCPUs (Intel Xeon)."]}